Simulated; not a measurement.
{"formula": "BaSr2MnBr8", "space_group": "P2/m", "property": "refractive index and optical absorption", "method": {"name": "r²SCAN+U+rVV10 by independent particles, moved to HSE06's gap, without excitons, local fields, phonons or spin–orbit coupling", "program": "dft", "known_error": "We have no test on magnets, and in our tests on 54 other crystals with direct gaps over 1.2 eV, it missed the refractive index measured below the gap by 3% on average."}, "notes": ["In a magnet one shift for all transitions is crude, and those within an ion's own shell, which colour many such crystals, are missing.", "The onsets share the error of HSE06's gap. We have no test on such salts of divalent manganese, and in our tests on ten ionic halides without moments, to which it gave 4 to 6 eV, HSE06 was 1.1 to 2.6 eV narrower than the measured band gap.", "The remaining notes are on the crystal's structure and ground state.", "In our tests on five chlorides and bromides, the gap in r²SCAN with a U was up to 1.5 eV too narrow.", "r²SCAN+U+rVV10 can choose the wrong magnetic order, or give one to a crystal that really has none."], "caution": "The crystal's structure or ground state is in some doubt; see the notes after the results.", "values": {"refractive_index_at_long_wavelengths": 1.77, "electronic_permittivity": 3.15, "refractive_index_at_589_nm": 1.81, "refractive_index_at_589_nm_by_polarisation": {"at 40° from c": 1.8, "at 39° from a": 1.8, "along b": 1.82}, "birefringence_at_long_wavelengths": 0.026, "birefringence_at_589_nm": 0.027, "abbe_number": 33, "onset_of_direct_absorption_at_1_per_μm_eV": 5.24, "onset_above_band_gap_eV": 0.5, "onset_of_direct_absorption_at_10_per_μm_eV": 5.74, "direct_absorption_at_589_nm_per_μm": 0, "efficiency_of_an_ideal_solar_cell_0.5_μm_thick_by_direct_absorption_percent": 0.0}, "structure": {"cell": {"a": 6.745, "b": 9.088, "c": 6.912, "beta": 90.21}, "sites": [["Ba", "1a", 0, 0, 0], ["Sr", "2l", 0.5, 0.2648, 0.5], ["Mn", "1b", 0, 0.5, 0], ["Br", "2m", 0.2558, 0, 0.6199], ["Br", "2n", 0.2316, 0.5, 0.6708], ["Br", "4o", 0.2378, 0.2866, 0.1423]], "relaxed_in": "r²SCAN+U+rVV10 (U = 1.7 eV on Mn)", "starting_structure": "a calculated one from the Alexandria database"}, "ground_state": {"method": "r²SCAN+U+rVV10", "program": "dft", "energy_above_hull_meV_per_atom": 91, "magnetic_order": "ferromagnetic", "kind_of_order_is_decided_in_this_method": false}, "notes_on_the_results": {"notes": ["Every transition is moved up by 0.70 eV, which makes the least direct gap 4.78 eV, as in HSE06. The band gap in HSE06 is 4.74 eV, and without phonons nothing is absorbed between the two.", "The transition across r²SCAN+U+rVV10's least direct gap, at Γ, is forbidden or nearly so: its Kane energy 2|p|²/m is under 0.01 eV. The first transition at that point whose mean Kane energy is 1 eV or more lies 0.21 eV higher.", "Direct absorption that is under 1 per μm, but can still matter in a thick piece, begins at the least direct gap of 4.78 eV.", "Some polarisation reaches 1 per μm at 5.11 eV, and at 5.45 eV all of them do, a spread of 0.34 eV. The first polarisation lies at 21° from c and the last along b, 90° apart.", "Up to 12 eV, the mean ε₂, smoothed by 0.1 eV, has a peak of 5.3 at 7.9 eV.", "The remaining notes are on the crystal's structure and ground state.", "The magnetic order is undecided, since the lowest states are too close to rank with confidence.", "The gap depends on the order: in r²SCAN+U+rVV10 and on the same k-points, another state, with opposed spins and no net moment, has a gap that is 0.27 eV wider."]}, "run_times": {"this_property": ["HSE06 single point with band energies (12 atoms, 16 k-points, bands at 6 k-points, spin-polarised): 16 s on 16 vCPUs (AMD EPYC).", "r²SCAN+U+rVV10 single point with independent-particle optics (12 atoms, 96 k-points, 146 bands, k·p interpolation between the k-points, spin-polarised): 41 s on 16 vCPUs (AMD EPYC).", "r²SCAN+U+rVV10 single point with independent-particle optics (12 atoms, 96 k-points, 1 k-point for the optics, 54 empty bands, spin-polarised): 61 s on 16 vCPUs (Intel Xeon).", "Together these used 31 vCPU-minutes."]}}